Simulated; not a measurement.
{"material": "amorphous Hf₅₀Y₃₁Zr₁₉ oxide", "family": "amorphous high-κ oxides", "design": {"base": "Hf", "second": "Zr", "second_percent": 19, "third": "Y", "third_percent": 31, "fourth": null, "fourth_percent": 0, "nitrogen": 0}, "nominal_atomic_percent": {"Hf": 17.57, "O": 64.85, "Y": 10.9, "Zr": 6.68}, "method": "One cell of this glass, which learned potentials quenched from the melt and DFT then relaxed. One cell's values scatter about the glass's. Springs kept the hot anions from pairing. So fast a quench leaves more disorder than a real glass has, and the composition may really crystallise or unmix. VASP then calculated the cells in r²SCAN+rVV10 at one k-point, without spin. A cell counts as relaxed if no force is over 0.15 eV/Å. A learned potential proposes how the ions follow a strain or a field, and directions in which it slides are pinned. That can leave one cell's modulus a fifth too high. The moduli are Voigt's averages, an upper bound. Neighbours are counted within 1.32 times the cation's usual distance to its three nearest anions, and their means are over the cations. The mean bond length averages each kind of bond's median. The formation energy is from the elements' crystals and molecules, whose runs had their own cutoff and k-meshes, with no correction. The electrons' responses are plain r²SCAN's. The spectrum is of independent electrons on a finer mesh, with the empty bands raised by HSE06's shift. Tauc's line is fitted where α is 30,000 to 200,000 per cm, and no gap is given where it ends well below the cells' lowest transitions. The index is at 633 nm, from ε∞ in a finite field, with that spectrum's dispersion.", "check_against_measurements": {"summary": "Against measurements on dense films and bulk glasses of oxides and oxynitrides, this method's mean error, and its root-mean-square error in a change, were: density 1% low and 5% (45 cases); Young's modulus 18% low and 21% (29 cases); index 1% high and 3% (34 cases); dielectric constant κ 3% low and 37% (76 cases); Tauc gap 13% low and 23% (31 cases, and 1 with no value). Over amorphous materials of all sorts, they were 1% high and 2% for 50 bond lengths, and 1% high and 13% for 53 coordination numbers. No formation energy or thermal conductivity was compared.", "properties": {"density": {"bar": "met", "least_change_taken_as_resolved": "12%"}, "Young's modulus": {"bar": "missed, with an error in a change of 21% (23% among films), against a bar of 11% and 64% for predicting no change", "least_change_taken_as_resolved": "26%"}, "refractive index": {"bar": "missed, with an error in a change of 4.1% among films, against a bar of 3.5% and 19% for predicting no change", "least_change_taken_as_resolved": "7%"}, "dielectric constant κ": {"bar": "missed, with an error in a change of 37% (45% among films), against a bar of 15% and 90% for predicting no change", "least_change_taken_as_resolved": "57%"}, "Tauc gap": {"bar": "missed, with an error in a change of 23%, against a bar of 9% and 39% for predicting no change", "least_change_taken_as_resolved": "26%"}, "mean bond length": {"bar": "missed, with an error in a change of 2.7% among films, against a bar of 2% and 22% for predicting no change", "least_change_taken_as_resolved": "4%"}, "mean coordination number": {"bar": "missed, with an error in a change of 13% (15% among films), against a bar of 10% and 69% for predicting no change", "least_change_taken_as_resolved": "17%"}}}, "atoms_in_the_cell": {"Hf": 18, "O": 66, "Y": 12, "Zr": 6}, "density_g_per_cm3": 7.251, "youngs_modulus_gpa": 118.193, "mean_coordination": 6.222, "mean_bond_length_angstrom": 2.166, "formation_energy_ev_per_atom": -3.744, "static_dielectric_constant": 20.253, "refractive_index": 2.059, "tauc_gap_ev": 5.452, "bulk_modulus_gpa": 92.706, "shear_modulus_gpa": 45.9, "electronic_dielectric_constant": 4.114, "hse06_gap_between_levels_at_gamma_ev": 5.237, "failures": [], "structure_from_the_learned_potential": {"cubic_cell_side_angstrom": 11.065, "positions_angstrom": {"Hf": [[6.487, 0.53, 9.929], [9.28, 3.942, 4.85], [1.226, 5.467, 0.339], [6.192, 8.87, 7.373], [8.545, 2.022, 8.031], [9.047, 1.717, 1.707], [8.677, 6.272, 7.657], [0.323, 3.388, 2.866], [10.602, 9.212, 0.769], [8.29, 0.508, 5.24], [5.117, 2.228, 6.919], [3.099, 1.54, 4.449], [5.474, 5.691, 8.1], [3.422, 4.485, 2.813], [6.835, 4.138, 10.758], [2.54, 10.464, 1.315], [10.653, 4.236, 9.142], [7.481, 10.183, 1.618]], "O": [[2.687, 8.652, 8.657], [4.345, 9.105, 6.523], [5.936, 4.064, 6.815], [9.626, 0.303, 7.052], [9.321, 2.352, 6.067], [9.832, 4.802, 3.007], [5.197, 7.588, 8.853], [10.79, 7.806, 4.155], [7.057, 0.977, 0.871], [3.539, 0.05, 3.027], [1.272, 5.158, 2.351], [5.629, 10.375, 8.527], [1.409, 0.71, 5.224], [6.226, 9.277, 2.813], [5.331, 5.123, 2.936], [0.847, 9.684, 2.334], [6.615, 9.798, 10.958], [5.058, 4.559, 9.629], [5.393, 3.192, 0.718], [3.663, 10.091, 10.635], [10.334, 2.136, 9.155], [4.691, 1.681, 8.82], [1.747, 1.067, 8.654], [7.236, 2.537, 9.552], [2.635, 1.398, 0.416], [7.868, 6.693, 3.292], [9.486, 10.174, 4.565], [8.727, 5.657, 5.724], [3.155, 2.757, 6.23], [9.429, 10.818, 1.292], [5.183, 7.319, 0.365], [8.971, 4.116, 8.045], [1.894, 6.8, 10.096], [3.957, 5.764, 6.784], [8.616, 8.35, 1.117], [5.103, 7.459, 4.486], [3.189, 4.842, 0.836], [7.411, 3.631, 4.265], [0.854, 10.622, 11.063], [9.773, 2.206, 3.482], [7.861, 8.476, 8.562], [7.099, 9.818, 5.759], [0.368, 3.747, 4.892], [10.501, 8.845, 9.758], [8.254, 0.178, 9.143], [2.529, 8.778, 4.496], [1.577, 6.899, 6.619], [9.544, 8.021, 6.875], [7.527, 0.771, 3.329], [1.374, 3.705, 10.292], [4.489, 2.94, 3.818], [6.722, 6.858, 6.739], [2.835, 5.851, 4.229], [8.027, 3.362, 1.231], [0.815, 3.83, 7.643], [10.291, 5.024, 0.032], [7.448, 5.89, 0.711], [0.486, 9.56, 7.324], [7.002, 1.412, 6.771], [2.85, 8.378, 1.332], [2.193, 2.759, 3.022], [10.521, 6.202, 8.564], [7.335, 5.75, 9.167], [11.052, 7.211, 1.224], [4.601, 0.693, 5.592], [10.879, 2.284, 1.107]], "Y": [[5.906, 7.112, 2.36], [1.996, 4.705, 6.119], [3.393, 10.658, 8.436], [6.274, 2.654, 2.647], [7.07, 7.679, 10.421], [6.322, 5.375, 4.986], [1.461, 7.456, 2.983], [8.786, 8.03, 4.807], [3.642, 3.148, 10.49], [0.515, 1.755, 6.924], [0.538, 9.739, 5.03], [4.895, 9.853, 4.413]], "Zr": [[3.592, 8.039, 10.483], [0.915, 7.787, 8.287], [3.444, 7.445, 5.721], [0.881, 1.464, 10.469], [9.191, 6.162, 1.693], [9.532, 9.678, 8.18]]}}, "structure_relaxed_by_dft": {"cubic_cell_side_angstrom": 11.044, "positions_angstrom": {"Hf": [[6.478, 0.543, 9.914], [9.275, 3.954, 4.843], [1.231, 5.467, 0.345], [6.189, 8.865, 7.366], [8.536, 2.033, 8.005], [9.008, 1.714, 1.714], [8.662, 6.299, 7.644], [0.326, 3.358, 2.857], [10.591, 9.197, 0.775], [8.294, 0.533, 5.223], [5.095, 2.226, 6.89], [3.085, 1.51, 4.44], [5.464, 5.691, 8.086], [3.405, 4.467, 2.815], [6.818, 4.14, 10.733], [2.543, 10.442, 1.299], [10.614, 4.233, 9.14], [7.484, 10.161, 1.616]], "O": [[2.695, 8.628, 8.609], [4.357, 9.088, 6.504], [5.892, 4.071, 6.8], [9.606, 0.297, 6.99], [9.319, 2.37, 6.068], [9.833, 4.779, 3.01], [5.208, 7.599, 8.847], [10.72, 7.775, 4.091], [7.065, 0.98, 0.852], [3.562, 0.042, 3.014], [1.278, 5.131, 2.36], [5.624, 10.369, 8.508], [1.396, 0.678, 5.198], [6.276, 9.228, 2.839], [5.328, 5.076, 2.911], [0.858, 9.67, 2.327], [6.615, 9.778, 10.934], [5.04, 4.571, 9.625], [5.378, 3.153, 0.702], [3.665, 10.074, 10.602], [10.315, 2.129, 9.134], [4.686, 1.69, 8.797], [1.764, 1.088, 8.647], [7.225, 2.538, 9.531], [2.626, 1.397, 0.442], [7.831, 6.628, 3.306], [9.452, 10.163, 4.502], [8.712, 5.658, 5.724], [3.105, 2.72, 6.236], [9.421, 10.806, 1.268], [5.18, 7.305, 0.362], [8.937, 4.12, 8.037], [1.899, 6.773, 10.048], [3.894, 5.775, 6.843], [8.615, 8.328, 1.154], [5.082, 7.43, 4.477], [3.18, 4.843, 0.834], [7.406, 3.597, 4.277], [0.864, 10.592, 11.03], [9.755, 2.195, 3.494], [7.874, 8.419, 8.525], [7.1, 9.813, 5.752], [0.376, 3.707, 4.898], [10.471, 8.824, 9.753], [8.245, 0.173, 9.111], [2.494, 8.759, 4.501], [1.529, 6.899, 6.583], [9.549, 8.035, 6.822], [7.516, 0.778, 3.298], [1.359, 3.699, 10.285], [4.48, 2.946, 3.875], [6.694, 6.848, 6.724], [2.844, 5.835, 4.234], [8.005, 3.373, 1.231], [0.801, 3.846, 7.643], [10.26, 5.008, 0.052], [7.431, 5.889, 0.712], [0.487, 9.57, 7.345], [6.987, 1.429, 6.743], [2.838, 8.348, 1.315], [2.203, 2.734, 3.013], [10.486, 6.204, 8.568], [7.319, 5.736, 9.152], [0.009, 7.186, 1.201], [4.592, 0.678, 5.587], [10.851, 2.272, 1.116]], "Y": [[5.89, 7.08, 2.354], [1.981, 4.706, 6.12], [3.392, 10.644, 8.398], [6.236, 2.652, 2.651], [7.063, 7.667, 10.405], [6.319, 5.359, 4.962], [1.46, 7.439, 2.976], [8.718, 8.039, 4.771], [3.634, 3.134, 10.458], [0.544, 1.775, 6.896], [0.499, 9.695, 5.043], [4.913, 9.825, 4.405]], "Zr": [[3.594, 8.019, 10.441], [0.908, 7.772, 8.281], [3.419, 7.436, 5.723], [0.877, 1.465, 10.452], [9.181, 6.147, 1.699], [9.516, 9.676, 8.167]]}}, "run_times": ["melt and quench on the learned potential PET-MAD-S 1.6 (with VASP's single points, to correct its pressure), 6 runs (97 to 102 atoms): 7,864 to 12,808 s each on 4 vCPUs (AMD EPYC).", "r²SCAN+rVV10 relaxation in VASP, 6 runs (97 to 102 atoms): 257 to 822 s each on 16 vCPUs (AMD EPYC, Intel Xeon).", "r²SCAN response to a field in VASP, 4 runs (97 to 102 atoms): 1,072 to 2,426 s each on 16 vCPUs (AMD EPYC, Intel Xeon).", "r²SCAN+rVV10 force constants in VASP, 4 runs (97 to 102 atoms): 681 to 901 s each on 16 vCPUs (AMD EPYC, Intel Xeon).", "r²SCAN+rVV10 elastic constants in VASP, 6 runs (97 to 102 atoms): 745 to 1,968 s each on 16 vCPUs (AMD EPYC, Intel Xeon).", "HSE06 levels in VASP, 4 runs (97 to 102 atoms): 352 to 438 s each on 16 vCPUs (AMD EPYC, Intel Xeon).", "r²SCAN optical spectrum in VASP, 4 runs (97 to 102 atoms): 751 to 1,193 s each on 16 vCPUs (AMD EPYC, Intel Xeon)."]}